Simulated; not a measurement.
{"formula": "KFeTiSe3", "space_group": "P2_1/m", "property": "orbital make-up of the electronic states", "method": {"name": "r²SCAN, with Löwdin's projections of the states", "program": "our DFT code", "known_error": "In our tests on 61 crystals, our DFT code and VASP agreed within 0.05 eV on a centre and 1 point on a share nine times in ten, but another choice of orbitals often changes a share by 10 to 60% of itself, and typically moves a centre by 0.1 eV, or by 0.3 for an early metal's d and 0.7 for a metal's p."}, "notes": ["Our DFT code projects the states on free atoms' orbitals, made orthogonal by Löwdin's method, and our own script averages over energy, so counts and shares are approximate.", "A shell's centre is the mean energy of the middle 80% of its filled states, over all its element's atoms, and its marks are the means around their 10% and 90% points. Its count includes its share of the bonds, so a formally empty shell has one too.", "Energies are from the Fermi level, and states are counted down to −12 eV, or −17 for K 3p, Ti 3d and Se 4p. A shell may have gaps between its marks, so its centre is a mean and needn't be a level. Weight in a distant band can pull a mark far out, and the centre too.", "Densities of states are of both spins, and are converged to about 5%, except beside narrow peaks and in dips. Those at the Fermi level are averaged over about 0.1 eV, so beside a steep edge they take in its tail.", "The empty d shell of K isn't projected on, though those of Ca, Sr and Ba are. So the other atoms' figures take in part of that weight, and can read up to about a fifth higher than they would beside one of those three.", "The rest of the states lies in shells that aren't named, such as most elements' outer s, or in no orbital, as between the atoms. Most metals' empty p shells aren't projected on, so their neighbours' counts and shares take in part of that weight.", "These states are calculated without spin–orbit coupling, which would split Se 4p.", "The remaining notes are on the crystal's structure and ground state.", "Without a U, r²SCAN can turn an insulating sulfide or selenide with moments into a metal, as r²SCAN did GaV₄S₈ in our tests, though most such metals had no gap in HSE06 either.", "r²SCAN can give a metal moments that are too large, or that the real one lacks, and can choose the wrong order.", "r²SCAN puts the magnetic metals Cr, Fe and Co too low in energy beside many of their compounds, so this crystal's energy above the hull may be too high."], "caution": "The crystal's structure or ground state is in some doubt; see the notes after the results.", "values": {"filled_shells": {"K 3p": {"electrons_per_atom": 6.0, "centre_eV": -14.82, "lower_mark_eV": -15.0, "upper_mark_eV": -14.5}, "Fe 3d": {"electrons_per_atom": 6.5, "centre_eV": -3.32, "lower_mark_eV": -5.2, "upper_mark_eV": -0.8}, "Ti 3d": {"electrons_per_atom": 2.7, "centre_eV": -2.66, "lower_mark_eV": -6.5, "upper_mark_eV": -0.3}, "Se 4p": {"electrons_per_atom": 4.8, "centre_eV": -3.5, "lower_mark_eV": -5.2, "upper_mark_eV": -1.7}}, "states_at_the_fermi_level_per_eV_per_atom": 0.26, "mean_states_per_eV_per_atom_in_ranges_from_the_fermi_level": {"−1.5 to 0 eV": 0.37, "−0.3 to 0 eV": 0.28, "0 to 0.3 eV": 0.41, "0 to 1.5 eV": 0.7}, "shares_at_the_fermi_level_percent": {"Ti 3d": 52, "Fe 3d": 32, "Se 4p": 11, "the rest": 5}, "states_at_the_fermi_level_per_eV_per_atom_of_its_element": {"Fe 3d": 0.51, "Ti 3d": 0.81, "Se 4p": 0.056}}, "structure": {"cell": {"a": 8.757, "b": 3.782, "c": 9.438, "beta": 112.94}, "sites": [["K", "2e", 0.2138, 0.25, 0.2465], ["Fe", "2e", 0.0756, 0.25, 0.5945], ["Ti", "2e", 0.6629, 0.25, 0.1415], ["Se", "2e", 0.1294, 0.25, 0.8635], ["Se", "2e", 0.5364, 0.25, 0.8483], ["Se", "2e", 0.7669, 0.25, 0.4531]], "relaxed_in": "r²SCAN", "starting_structure": "a calculated one from the Alexandria database"}, "ground_state": {"method": "r²SCAN", "program": "our DFT code", "energy_above_hull_meV_per_atom": 18, "magnetic_order": "ferrimagnetic", "kind_of_order_is_decided_in_this_method": false}, "notes_on_the_results": {"notes": ["Within 1.5 eV of the Fermi level the density of states, per eV and atom and averaged over about 0.1 eV, is highest (1.16) at +1.40 eV. Within 1.5 eV of the Fermi level it is lowest (0.20) at −0.75 eV.", "The remaining notes are on the crystal's structure and ground state.", "The magnetic order is undecided, since the lowest states are too close to rank with confidence."]}, "run_times": {"this_property": ["Our DFT code, r²SCAN single point with density of states (12 atoms, 180 k-points, 1,088-point k-mesh for the density of states, spin-polarised): 2.4 min on 16 vCPUs (Intel Xeon)."]}}